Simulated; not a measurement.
{"formula": "Ba2ZnNbO6", "space_group": "Fm-3m", "property": "magnetocrystalline anisotropy and orbital moments", "method": {"name": "r²SCAN with spin–orbit coupling, by second variation with a local stand-in for r²SCAN's exchange–correlation kernel in the spins' response", "program": "dft", "known_error": "On 20 ferromagnetic metals in our tests, given their measured structures and orders, it had the measured easy direction for 15 and the anisotropy constant within a factor of two for 10, but another order can reverse its sign."}, "notes": ["These values belong to the calculated collinear order, which may well not be the real one, and another order would have others.", "The finest k-mesh has 343 points, with 84 empty bands and a smearing of 0.1 eV.", "By its cubic symmetry the crystal has no anisotropy of second order.", "The remaining notes are on the crystal's structure and ground state.", "r²SCAN can give a metal moments that are too large, or that the real one lacks, and can choose the wrong order."], "caution": "The crystal's structure or ground state is in some doubt; see the notes after the results.", "values": {"anisotropy_constant_MJ_per_m3": null}, "structure": {"cell": {"a": 8.158}, "sites": [["Ba", "8c", 0.25, 0.25, 0.25], ["Zn", "4a", 0, 0, 0], ["Nb", "4b", 0.5, 0.5, 0.5], ["O", "24e", 0.2563, 0, 0]], "relaxed_in": "r²SCAN", "starting_structure": "a calculated one from the Alexandria database"}, "ground_state": {"method": "r²SCAN", "program": "dft", "energy_above_hull_meV_per_atom": 84, "magnetic_order": "ferromagnetic"}, "notes_on_the_results": {"notes": ["None of the figures below is given as a value, since it is an oxide or a halide that comes out as a metal, which is often false and then spoils the anisotropy.", "Spin–orbit coupling is added to the collinear state by second variation. In r²SCAN the spin moments within atomic spheres are Zn 0.09, O 0.15 μB. The net spin moment gives μ₀M = 0.08 T.", "Orbital moments within atomic spheres, in second variation, with the spins along a, and positive where parallel to the atom's spin: Zn 0.006; O 0.002 μB.", "The remaining notes are on the crystal's structure and ground state.", "The crystal's carriers and moments are those of holes in its anions' p bands. A functional without exact exchange spreads such holes too far, and so can a hybrid on the same symmetric structure. A real crystal would probably trap them, on single anions or in bonds between two, and not be a magnetic metal."]}, "run_times": {"this_property": ["r²SCAN single point with force-theorem magnetic anisotropy (10 atoms, 7×7×7 k-mesh, spin-polarised): 45 s on 4 vCPUs (Intel Xeon)."]}}